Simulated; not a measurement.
{"formula": "MnCoSb2", "space_group": "Pmma", "property": "band gap", "method": {"name": "HSE06, without phonons or spin–orbit coupling", "program": "dft", "known_error": "In our tests HSE06 closed several narrow gaps, of up to 0.3 eV, and an optical one of 0.75 eV. A zero can also be false where the real crystal has a lower symmetry."}, "notes": ["The run keeps the crystal's symmetry, so it could miss a gap that needs orbitals or charges to order.", "The remaining notes are on the crystal's structure and ground state.", "r²SCAN puts the magnetic metals Cr, Fe and Co too low in energy beside many of their compounds, so one that has been made can seem unstable, most of all where that element is among its competing phases.", "r²SCAN can give a metal moments that are too large, or that the real one lacks, and can choose the wrong order."], "caution": "The crystal's structure or ground state is in some doubt; see the notes after the results.", "values": {"band_gap_eV": 0.0}, "structure": {"cell": {"a": 5.386, "b": 3.936, "c": 7.163}, "sites": [["Mn", "2a", 0, 0, 0], ["Co", "2d", 0, 0.5, 0.5], ["Sb", "2e", 0.25, 0, 0.3457], ["Sb", "2f", 0.25, 0.5, 0.8076]], "relaxed_in": "r²SCAN", "starting_structure": "a guess, made by putting other elements into another crystal's structure, and relaxing or resizing it with learned potentials"}, "ground_state": {"method": "r²SCAN", "program": "dft", "energy_above_hull_meV_per_atom": 106, "band_gap_eV": 0.0, "band_gap_with_spin_orbit_eV": 0.0, "magnetic_order": "antiferromagnetic"}, "notes_on_the_results": {"notes": ["The remaining notes are on the crystal's structure and ground state.", "Against the structure on which the magnetic orders were first compared, the lowest one's relaxation strains the crystal by up to 2.2% and shifts atoms by up to 0.06 Å."]}, "run_times": {"this_property": ["HSE06 single point with band energies (8 atoms, 108 k-points, bands at 12 k-points, spin-polarised): 71 s on 16 vCPUs (AMD EPYC).", "HSE06 single point (8 atoms, 108 k-points, spin-polarised): 65 s on 16 vCPUs (AMD EPYC).", "Together these used 36 vCPU-minutes."]}}